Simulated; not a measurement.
{"material": "amorphous SiO₂/largely crystalline HfO₂ with an oxide layer of Th, at 10.9×10¹⁴ cations/cm²", "family": "thinner and thicker dipole layers between amorphous silica and largely crystalline hafnia", "design": {"dopant": "Th", "codopant": null, "share": 50, "cations": 12}, "added_cations_1e14_per_cm2": {"Th": 10.88}, "method": "Learned potentials made this structure. NEP89 quenched the two films, and PET-MAD relaxed them, and then, with every mass set to 25 u, melted the middle of the stack at 5000 K, held it at 3200 K for 4.5 ps, cooled it to 1400 K in 9 ps and then to 100 K, and relaxed it. r²SCAN at 500 eV (PAW, Γ point, dipole correction) then relaxed it for up to 12 steps, towards 0.12 eV/Å. Atoms tagged 0 stayed where the potentials put them, and those tagged 2 moved as one body. The undoped stacks' and crystalline oxides' values were calculated beforehand in the DFT code, with the same PAW files. A threshold shift is the vacuum step of a blank, which is the same stack with a layer of HfO₂, less this stack's. The blank's layer has as many cations as this one. What HSE06 adds to the blank is taken from a blank with eight. No cell was tested for whether bonds still join the silica to the hafnia.", "check_against_measurements": "At this dose the method failed its check. With La, Al and Y, mean shifts from the blank were 0.37 V off, where predicting no shift gives 0.29, though the three came out in the measured order. From the stack with no layer, which wasn't the check's zero, they were 0.20 V off. The measured values were interpolated or scaled from other doses, and the other elements and quantities are unchecked at this one. No measured shift was compared for Th.", "limits": "There is no silicon channel, gate metal or fixed charge, and the layer was put at the interface by hand. The potentials have no explicit long-range electrostatics. PET-MAD's energies favour large dipoles more than r²SCAN's do, so it probably exaggerates differences between layers. The slab's free faces can set its gap. The melt's height is fixed by an assumed volume for each oxide, which the added thickness mostly repeats.", "note": "This is one small glass. Its step scatters from glass to glass by 0.6 to 1.2 V, depending on the layer, so only the mean of many is a prediction. A state's shares are as the DFT code divides it among the atoms, and another division would give other shares.", "zero_of_the_shifts": "The blank only adds HfO₂ to HfO₂, which should shift nothing, yet its vacuum step lies 0.41 ± 0.05 V from that of the stack with no layer, for an unknown cause. So the zero of these shifts is unsure by about that much, and those from the blank were mostly more negative than the measured ones.", "threshold_shift_of_all_cells_V": {"mean": -0.515, "standard_error": 0.069, "cells": 127, "mean_from_the_stack_with_no_layer": -0.105}, "r2SCAN": {"vacuum_step_hafnia_less_silica_eV": -0.825, "slab_gap_eV": 3.369, "highest_filled_state_shares": {"O": 0.93, "Si": 0.0, "Hf": 0.05, "Th": 0.02}, "lowest_empty_state_shares": {"O": 0.44, "Si": 0.0, "Hf": 0.56, "Th": 0.01}, "threshold_shift_V": -0.613, "largest_force_left_eV_per_angstrom": 0.093, "dopants": {"Th": {"effective_coordination_number": 5.93, "oxygen_bond_angstrom": 2.35, "share_of_its_oxygens_on_Si": 0.54, "share_of_its_oxygens_on_Hf": 0.42}}, "Si_O_Si_bridges": 34, "oxygens_on_one_Si": 27, "O_O_bonds": 0}, "structure_from_the_learned_potentials": {"cell_angstrom": [10.5, 10.5, 32.0], "elements": "O Si Si O O Si Si O O Si O O O O O O Si Si O O O O O Si O O O O O Si O O Si Si Si O O O O O Si O Si O O Si O Si O O O O O O Si Si Si O Si O Si O O O O O Si Si Si O O O O O Hf O O O O O Hf O Hf O Hf O O O O Hf O O O O O Hf O Hf Hf O Hf O O Hf Hf O O O O Hf O O Hf O O Hf Hf O Hf Hf O Hf Hf O O O Hf O O O O Hf O Hf O O Hf Hf O O O O O O O O O O Th O Th O O O Th Th O O Th O O Th O Th O Th O Th Th O O O O O O O O Th Th O", "tags": "100010010110110111110011000011111010011100101100100110011100101100100111222212212121221211222221122221211212112212211212111111212112211222111111111111111111111111111111111111111111", "positions_angstrom": [[0.93, 5.847, 13.276], [0.858, 0.258, 6.831], [0.683, 7.931, 6.483], [0.767, 7.976, 8.113], [7.01, 8.402, 17.27], [5.648, 7.048, 6.737], [1.409, 3.101, 6.896], [0.08, 4.759, 18.476], [6.904, 7.275, 5.685], [3.215, 2.846, 15.873], [2.184, 8.344, 9.976], [8.52, 2.298, 8.358], [3.587, 9.862, 21.154], [6.294, 1.005, 12.58], [2.857, 6.079, 8.203], [6.54, 4.31, 14.701], [5.497, 4.837, 15.879], [8.475, 7.763, 17.383], [6.526, 6.296, 11.637], [2.128, 5.743, 10.742], [10.346, 3.455, 6.638], [1.143, 9.414, 5.949], [2.026, 3.077, 14.702], [9.622, 9.158, 11.731], [4.306, 6.373, 6.081], [8.108, 4.556, 7.137], [7.948, 8.412, 7.77], [8.141, 2.042, 5.885], [8.024, 1.982, 14.017], [7.512, 2.493, 9.646], [8.899, 5.314, 12.062], [3.377, 1.122, 9.687], [5.01, 7.011, 11.647], [8.178, 8.204, 6.149], [7.642, 0.506, 13.39], [1.36, 10.481, 8.354], [1.685, 6.778, 5.955], [4.028, 1.545, 15.312], [6.347, 9.323, 9.759], [4.742, 9.535, 15.857], [8.206, 0.493, 6.439], [6.148, 6.028, 7.886], [9.981, 5.076, 13.302], [6.993, 0.261, 7.534], [6.25, 1.454, 17.277], [3.546, 10.496, 15.312], [1.627, 2.932, 8.483], [8.802, 3.104, 6.962], [10.251, 9.573, 10.246], [5.395, 8.51, 7.467], [6.852, 3.969, 9.388], [8.188, 2.653, 11.097], [1.739, 2.716, 11.099], [9.749, 0.4, 6.953], [2.838, 5.842, 6.609], [2.243, 2.172, 9.735], [8.102, 6.424, 11.123], [8.674, 7.875, 11.44], [6.639, 9.308, 8.202], [1.596, 1.596, 6.263], [0.426, 2.642, 14.692], [2.412, 4.269, 6.323], [3.015, 10.007, 13.876], [6.252, 1.521, 9.831], [9.667, 7.594, 5.959], [8.064, 9.692, 5.444], [2.822, 6.759, 9.703], [0.899, 9.18, 9.204], [7.376, 5.182, 8.454], [8.249, 6.069, 9.539], [10.464, 3.478, 13.315], [4.042, 6.206, 12.713], [4.696, 6.584, 24.745], [4.366, 8.334, 26.556], [3.217, 10.084, 26.13], [7.175, 4.834, 26.509], [8.234, 2.99, 18.487], [9.619, 8.337, 26.553], [7.217, 10.088, 24.55], [9.154, 3.557, 20.905], [0.554, 1.334, 25.023], [2.263, 5.807, 17.311], [5.81, 4.833, 25.031], [1.179, 8.378, 22.653], [3.22, 3.084, 26.127], [1.922, 4.84, 26.506], [4.412, 9.194, 18.725], [7.223, 6.578, 24.548], [9.257, 5.421, 14.672], [7.838, 10.21, 22.429], [4.693, 3.084, 24.737], [4.692, 10.087, 24.745], [9.945, 6.588, 24.74], [1.921, 1.334, 26.496], [9.618, 4.84, 26.556], [5.049, 0.987, 21.398], [8.584, 8.376, 22.789], [8.473, 6.584, 26.133], [5.808, 1.336, 25.034], [9.616, 1.33, 26.551], [8.472, 3.085, 26.138], [4.216, 6.631, 19.417], [1.968, 3.088, 24.543], [5.092, 5.333, 21.003], [6.002, 2.876, 18.921], [7.224, 3.085, 24.552], [6.202, 1.355, 23.011], [9.944, 3.088, 24.748], [3.386, 1.56, 22.418], [1.977, 3.105, 22.403], [9.938, 10.084, 24.735], [7.177, 8.334, 26.502], [8.741, 4.881, 19.445], [1.968, 10.081, 24.542], [1.972, 6.584, 24.543], [7.622, 3.185, 22.434], [7.903, 6.551, 22.404], [4.362, 1.339, 26.555], [4.817, 8.303, 20.542], [3.22, 6.583, 26.131], [6.784, 4.69, 19.986], [6.634, 10.155, 16.44], [2.098, 6.437, 22.368], [8.575, 4.833, 22.996], [3.904, 7.191, 21.997], [8.906, 10.068, 20.706], [0.559, 4.838, 25.029], [9.032, 6.506, 20.664], [1.925, 8.336, 26.5], [0.949, 4.803, 22.941], [1.087, 10.405, 20.679], [8.472, 10.084, 26.132], [7.174, 1.338, 26.511], [2.061, 10.307, 22.442], [6.14, 9.745, 21.39], [4.365, 4.83, 26.55], [0.558, 8.338, 25.025], [5.806, 8.336, 25.031], [6.167, 4.093, 17.167], [6.648, 2.194, 20.732], [0.407, 0.889, 18.26], [1.441, 2.749, 20.47], [4.431, 3.981, 19.542], [2.44, 10.358, 16.504], [0.345, 8.783, 12.686], [6.321, 7.038, 21.227], [8.756, 1.488, 22.473], [4.395, 6.871, 10.142], [8.015, 2.776, 16.271], [8.539, 0.51, 16.603], [6.728, 3.449, 12.579], [8.704, 10.334, 12.353], [4.818, 8.553, 12.087], [9.326, 8.698, 18.402], [2.663, 4.308, 12.455], [9.825, 1.572, 20.219], [0.853, 1.375, 22.894], [0.248, 1.074, 14.824], [0.075, 10.009, 16.538], [2.739, 2.746, 17.398], [3.18, 4.664, 21.692], [0.19, 5.848, 16.388], [4.072, 4.149, 15.456], [10.493, 8.339, 20.28], [1.404, 6.487, 20.51], [2.634, 0.341, 18.847], [9.49, 7.896, 16.083], [5.048, 0.104, 10.957], [2.286, 7.983, 13.299], [1.588, 8.753, 18.44], [10.267, 3.411, 15.973], [8.565, 6.175, 17.706], [1.909, 7.667, 15.391], [4.605, 3.339, 12.112], [5.147, 6.372, 16.136], [7.196, 9.996, 14.539], [4.551, 1.419, 19.484], [3.642, 7.632, 17.254], [2.278, 4.59, 19.193], [5.954, 4.666, 22.737]]}, "structure_after_r2SCAN": {"cell_angstrom": [10.5, 10.5, 32.0], "elements": "O Si Si O O Si Si O O Si O O O O O O Si Si O O O O O Si O O O O O Si O O Si Si Si O O O O O Si O Si O O Si O Si O O O O O O Si Si Si O Si O Si O O O O O Si Si Si O O O O O Hf O O O O O Hf O Hf O Hf O O O O Hf O O O O O Hf O Hf Hf O Hf O O Hf Hf O O O O Hf O O Hf O O Hf Hf O Hf Hf O Hf Hf O O O Hf O O O O Hf O Hf O O Hf Hf O O O O O O O O O O Th O Th O O O Th Th O O Th O O Th O Th O Th O Th Th O O O O O O O O Th Th O", "tags": "100010010110110111110011000011111010011100101100100110011100101100100111222212212121221211222221122221211212112212211212111111212112211222111111111111111111111111111111111111111111", "positions_angstrom": [[1.005, 6.035, 13.382], [0.858, 0.258, 6.831], [0.683, 7.931, 6.483], [0.767, 7.976, 8.113], [7.275, 8.692, 17.216], [5.648, 7.048, 6.737], [1.409, 3.101, 6.896], [0.403, 5.112, 18.196], [6.904, 7.275, 5.685], [3.516, 3.057, 15.635], [2.19, 8.373, 9.978], [8.52, 2.298, 8.358], [4.036, 10.276, 20.938], [6.369, 1.093, 12.571], [2.857, 6.079, 8.203], [6.67, 4.613, 14.386], [5.68, 5.16, 15.582], [8.727, 8.017, 17.137], [6.575, 6.354, 11.554], [2.084, 5.816, 10.724], [10.346, 3.455, 6.638], [1.143, 9.414, 5.949], [2.255, 3.164, 14.528], [9.642, 9.262, 11.684], [4.306, 6.373, 6.081], [8.108, 4.556, 7.137], [7.948, 8.412, 7.77], [8.141, 2.042, 5.885], [8.133, 2.201, 13.868], [7.561, 2.507, 9.651], [9.031, 5.466, 11.992], [3.377, 1.099, 9.668], [5.057, 7.042, 11.582], [8.178, 8.204, 6.149], [7.769, 0.686, 13.334], [1.36, 10.481, 8.354], [1.685, 6.778, 5.955], [4.375, 1.818, 14.994], [6.311, 9.356, 9.749], [4.999, 9.813, 15.602], [8.206, 0.493, 6.439], [6.148, 6.028, 7.886], [10.066, 5.216, 13.255], [6.993, 0.261, 7.534], [6.469, 1.829, 17.09], [3.832, 10.771, 15.0], [1.627, 2.932, 8.483], [8.802, 3.104, 6.962], [10.239, 9.636, 10.187], [5.395, 8.51, 7.467], [6.852, 3.969, 9.388], [8.298, 2.72, 11.054], [1.777, 2.735, 11.088], [9.749, 0.4, 6.953], [2.838, 5.842, 6.609], [2.25, 2.162, 9.728], [8.16, 6.524, 11.071], [8.66, 7.999, 11.395], [6.639, 9.308, 8.202], [1.596, 1.596, 6.263], [0.64, 2.799, 14.551], [2.412, 4.269, 6.323], [3.305, 10.266, 13.551], [6.306, 1.546, 9.859], [9.667, 7.594, 5.959], [8.064, 9.692, 5.444], [2.82, 6.787, 9.686], [0.899, 9.18, 9.204], [7.376, 5.182, 8.454], [8.271, 6.089, 9.505], [10.661, 3.658, 13.189], [4.087, 6.258, 12.647], [5.223, 7.011, 24.506], [4.893, 8.76, 26.317], [3.744, 10.511, 25.891], [7.702, 5.261, 26.271], [8.513, 3.368, 18.242], [10.146, 8.764, 26.314], [7.744, 10.514, 24.311], [9.489, 3.963, 20.621], [1.08, 1.761, 24.784], [2.558, 6.148, 17.067], [6.337, 5.26, 24.792], [1.636, 8.789, 22.434], [3.747, 3.51, 25.888], [2.449, 5.266, 26.267], [4.851, 9.689, 18.406], [7.75, 7.005, 24.309], [9.303, 5.452, 14.63], [8.271, 10.609, 22.139], [5.22, 3.511, 24.498], [5.219, 10.514, 24.506], [10.471, 7.014, 24.501], [2.448, 1.761, 26.257], [10.145, 5.266, 26.317], [5.466, 1.434, 21.187], [8.999, 8.758, 22.465], [9.0, 7.011, 25.894], [6.335, 1.763, 24.796], [10.143, 1.757, 26.312], [8.998, 3.512, 25.899], [4.606, 7.119, 19.141], [2.495, 3.515, 24.305], [5.484, 5.805, 20.708], [6.273, 3.317, 18.675], [7.75, 3.511, 24.313], [6.69, 1.736, 22.776], [10.471, 3.515, 24.509], [3.822, 1.983, 22.222], [2.419, 3.515, 22.177], [10.465, 10.511, 24.496], [7.704, 8.761, 26.263], [9.061, 5.283, 19.167], [2.495, 10.508, 24.304], [2.499, 7.01, 24.304], [8.089, 3.602, 22.184], [8.276, 6.909, 22.143], [4.889, 1.765, 26.317], [5.267, 8.769, 20.244], [3.747, 7.01, 25.892], [7.103, 5.168, 19.62], [6.845, 10.462, 16.418], [2.571, 6.852, 22.137], [9.068, 5.244, 22.737], [4.357, 7.606, 21.697], [9.318, 10.474, 20.389], [1.086, 5.265, 24.79], [9.41, 6.867, 20.397], [2.452, 8.763, 26.261], [1.419, 5.218, 22.717], [1.502, 10.812, 20.44], [8.998, 10.51, 25.893], [7.701, 1.765, 26.272], [2.493, 10.726, 22.181], [6.593, 10.216, 21.07], [4.891, 5.257, 26.312], [1.084, 8.764, 24.786], [6.333, 8.762, 24.792], [6.378, 4.446, 16.87], [6.932, 2.759, 20.543], [0.77, 1.215, 18.004], [1.835, 3.155, 20.239], [4.732, 4.47, 19.261], [2.699, 10.727, 16.174], [0.406, 8.89, 12.588], [6.744, 7.496, 20.9], [9.205, 1.886, 22.146], [4.399, 6.882, 10.098], [8.267, 3.084, 16.063], [8.768, 0.785, 16.529], [6.725, 3.546, 12.418], [8.779, 10.488, 12.262], [4.846, 8.577, 12.027], [9.724, 8.821, 18.153], [2.727, 4.371, 12.378], [10.218, 1.985, 19.915], [1.31, 1.8, 22.68], [0.378, 1.242, 14.572], [0.332, 10.255, 16.35], [3.124, 2.966, 17.179], [3.635, 5.071, 21.491], [0.466, 6.164, 16.104], [4.246, 4.424, 15.191], [10.859, 8.709, 20.086], [1.796, 6.876, 20.313], [3.022, 0.758, 18.562], [9.662, 8.192, 15.786], [5.057, 0.188, 11.014], [2.409, 8.187, 13.138], [2.006, 9.127, 18.229], [10.57, 3.581, 15.846], [8.809, 6.423, 17.391], [2.044, 8.044, 15.238], [4.59, 3.346, 11.936], [5.326, 6.699, 15.793], [7.439, 10.206, 14.535], [4.872, 1.884, 19.316], [3.936, 8.003, 17.049], [2.568, 4.985, 18.975], [6.495, 5.22, 22.455]]}, "run_times": ["melt and quench of 2 cells with the learned potential PET-MAD, 64 runs (180 atoms): 2,198 to 5,347 s each on 4 vCPUs (AMD EPYC, Intel Xeon).", "r²SCAN relaxation, 127 runs (180 atoms): 214 to 1,680 s each on 16 vCPUs (AMD EPYC, Intel Xeon).", "HSE06 single point, 4 runs (180 atoms): 546 to 1,137 s each on 16 vCPUs (AMD EPYC, Intel Xeon)."]}